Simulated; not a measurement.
{"formula": "LaCuOSe", "space_group": "P4/nmm", "property": "point defect", "of": {"defect": "O vacancy"}, "method": {"name": "HSE06 supercell at one k-point, with the atoms held where r²SCAN left them after a search in PBEsol, and corrected for its size", "program": "VASP 6.6.1, with our DFT code for the band gap and the permittivities, and pydefect 0.10.1 for the correction", "known_error": "Seven anion vacancies' levels were 0.5 eV from measured ones on average."}, "notes": ["Charges from +2 to 0 were calculated, in a supercell of 64 atoms whose images lie 11.5 Å apart. There, at one mean-value k-point, away from Γ, VASP relaxed five defect structures with PBEsol, and then, with r²SCAN, the best at each charge that the defect held. A relaxation stops, often at its first step in the second functional, once it is predicted to gain under 4 meV more in the first or 8 meV in the second, and that gain is counted. One that runs out of steps may have up to 50 meV left. The size correction (after Kumagai and Oba) uses a static permittivity of 17 to 21 by axis.", "The remaining notes are on the crystal's structure and ground state.", "r²SCAN puts Cu's and Ag's filled d levels too high, so such a compound's gap is typically 0.6 to 1.1 eV too narrow, and can close."], "caution": "Some of these results are doubtful; see the notes after them.", "structure": {"origin_choice": 2, "cell": {"a": 4.057, "c": 8.815}, "sites": [["La", "2c", 0.25, 0.25, 0.3596], ["Cu", "2a", 0.75, 0.25, 0], ["O", "2b", 0.75, 0.25, 0.5], ["Se", "2c", 0.25, 0.25, 0.8331]], "relaxed_in": "r²SCAN", "starting_structure": "a measured one from the Crystallography Open Database"}, "values": {"host_band_gap_eV": 2.71, "stable_charges": [2, 1, 0], "further_charges_may_be_stable": true, "transition_levels": [{"charges": "+2/+1", "above_valence_band_eV": 0.86, "below_conduction_band_eV": 1.86}, {"charges": "+1/0", "above_valence_band_eV": 1.85, "below_conduction_band_eV": 0.87}]}, "ground_state": {"method": "r²SCAN", "program": "our DFT code", "energy_above_hull_meV_per_atom": 0, "magnetic_order": "none"}, "notes_on_the_results": {"notes": ["VASP then ran HSE06 on three of the defect's structures and on the perfect cell, with the atoms held. Those are the states that were stable in r²SCAN or might become so, and the hybrid hasn't tested any other charge. The valence-band top is the perfect cell's highest level, moved by r²SCAN's step from its k-point to the true top, and the gap of 2.7 eV is HSE06's by our DFT code.", "As the Fermi level rises through the gap, the defect's charge goes from +2 to +1, then 0. (+2/+1) lies 0.86 eV above the valence-band top and 1.86 eV below the conduction-band bottom. (+1/0) lies 1.85 eV above the valence-band top and 0.87 eV below the conduction-band bottom. No negative state was found to be stable in the gap.", "Counting from the valence-band top, the study from r²SCAN's energies, in the same gap, has (+2/+1) at 0.94 eV; (+1/0) at 1.91 eV.", "At a charge of +2, its 4 nearest La (at first 2.38 Å away) move about 0.2 Å outwards, and its 4 nearest O (at first 2.87 Å away) move about 0.15 Å inwards. At a charge of +1, with one unpaired electron and 87% of the atoms' spin on four La, its 4 nearest La (at first 2.38 Å away) move about 0.1 Å outwards, and its 4 nearest O (at first 2.87 Å away) move about 0.1 Å inwards. At a charge of 0, its 4 nearest La (at first 2.38 Å away) move about 0.05 Å outwards, and its 4 nearest O (at first 2.87 Å away) move about 0.05 Å inwards.", "Much of the conduction-band bottom lies on La, whose 4f levels r²SCAN misplaces, so the defect's levels are less sure than usual. No run was made at a negative charge, since the search stops where PBEsol shows no level of the defect's own for more electrons, so such a state isn't ruled out.", "HSE06 often makes so wide a gap too narrow, by a few tenths of an eV or, in the widest, by over 2 eV, so levels may lie further from one edge or both than is given, and one just inside the true gap may be missed."]}, "run_times": {"this_property": ["Our DFT code, r²SCAN single point (8 atoms, 64 k-points): 8 s on 4 vCPUs (AMD EPYC).", "Our DFT code, HSE06 single point with band energies (8 atoms, 64 k-points, bands at 2 k-points): 39 s on 16 vCPUs (AMD EPYC).", "Our DFT code, r²SCAN single point with band energies (8 atoms, 128 k-points, bands at 4 k-points): 8 s on 4 vCPUs (AMD EPYC).", "Our DFT code, r²SCAN DFPT Γ-point phonons, permittivity and Born charges with their ground state (8 atoms, 100 k-points, further k-points of its own for the field's response): 32 s on 16 vCPUs (AMD EPYC).", "pydefect, finite-size charge corrections, 7 runs: 2 to 3 s each on 4 vCPUs, summing to 16 s.", "Its runs, timed or not, include those on the perfect crystal, and the semilocal search for the defect's structures."]}}